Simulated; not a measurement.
{"formula": "PtAl6Si2", "space_group": "P-62m", "property": "plasma frequency and Fermi velocity", "method": {"name": "r²SCAN", "program": "The DFT code and BoltzTraP2 26.3.1", "known_error": "In our tests on 28 metals, its plasma frequencies missed the measured ones by 13% in the median and were mostly too high, most of all in the magnets Fe and FeSn, at 1.7 and 2.6 times the measured."}, "notes": ["BoltzTraP2 interpolated the bands from 312 irreducible k-points. The sums over the Fermi surface are at 300 K, without spin–orbit coupling. The plasma frequency is Drude's, unscreened. All electrons are taken to have one mean free path λ, which isn't calculated. Correlations that make electrons heavier are left out."], "values": {"plasma_frequency_eV": 5.51, "rms_fermi_velocity_1e5_m_per_s": 9.06, "resistivity_times_mean_free_path_1e-16_ohm_m2": 16.1, "lowest_plasma_frequency_eV": 4.39, "highest_plasma_frequency_eV": 7.26, "resistivity_times_mean_free_path_along_best_axis_1e-16_ohm_m2": 9.95, "resistivity_times_mean_free_path_along_worst_axis_1e-16_ohm_m2": 23.3}, "structure": {"cell": {"a": 6.637, "c": 3.793}, "sites": [["Pt", "1a", 0, 0, 0], ["Al", "3f", 0.3911, 0, 0], ["Al", "3g", 0.7411, 0, 0.5], ["Si", "2d", "1/3", "2/3", 0.5]], "relaxed_in": "r²SCAN", "starting_structure": "a calculated one from the Alexandria database"}, "ground_state": {"method": "r²SCAN", "program": "dft", "energy_above_hull_meV_per_atom": 93, "magnetic_order": "none"}, "notes_on_the_results": {"notes": ["The plasma frequency is 4.39 eV in the ab plane and 7.26 along c, with a root mean square of 5.51. On their own k-mesh, these sums have 0.23 states per eV and atom at the Fermi level.", "The resistivity times λ is 23.3 × 10⁻¹⁶ Ω m² in the ab plane and 9.95 along c, with a harmonic mean of 16.1."]}, "run_times": {"this_property": ["r²SCAN single point with band energies, 2 runs (9 atoms, 396 k-points): 12 s (bands at 56 k-points) and 12 s (bands at 126 k-points) on 4 vCPUs (AMD EPYC).", "r²SCAN single point with band energies, 3 runs (9 atoms, 396 k-points): from 6 s (bands at 320 k-points) to 10 s (bands at 312 k-points) on 16 vCPUs (AMD EPYC), summing to 24 s.", "BoltzTraP2, band interpolation and Boltzmann transport, 3 runs (9 atoms, 7 bands): from 8 s (56 irreducible k-points) to 10 s (312 irreducible k-points) on 4 vCPUs (AMD EPYC), summing to 27 s.", "Together these used 9.8 vCPU-minutes."]}}